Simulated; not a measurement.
{"formula": "K2MgPuS4", "space_group": "P2/m", "property": "band gap", "method": {"name": "HSE06, without phonons or spin–orbit coupling", "program": "dft", "known_error": "We have no test on such magnets, and in our tests on four magnetic dioxides of actinides HSE06 missed the measured gap by 0.3 eV on average."}, "notes": ["The least direct gap is taken within one spin.", "Spin–orbit coupling, which is left out, splits a partly filled f shell, and may change this gap markedly.", "Coordinates of k are in the reciprocal axes of the conventional cell.", "The remaining notes are on the crystal's structure and ground state.", "A partly filled 5f shell has several states in r²SCAN, and a calculation can end in one that is up to 0.1 eV per atom above the lowest, with another gap and another ranking of the magnetic orders.", "r²SCAN puts the filled 5f levels of plutonium too high and the empty ones too low, so the real gap may be much wider than r²SCAN's.", "r²SCAN can choose the wrong magnetic order, or give one to a crystal that really has none."], "caution": "The crystal's structure or ground state is in some doubt; see the notes after the results.", "values": {"band_gap_eV": 1.66, "gap_type": "indirect", "valence_top_at": "zone-boundary point k = (0.5, 0, −0.5)", "conduction_bottom_at": "zone-boundary point k = (0, 0.5, 0.5)", "least_direct_gap_eV": 1.78, "least_direct_gap_at": "zone-boundary point k = (0, 0.5, 0.5)", "band_gap_with_spin_orbit_eV": null}, "structure": {"cell": {"a": 6.736, "b": 4.037, "c": 7.64, "beta": 107.69}, "sites": [["K", "1a", 0, 0, 0], ["K", "1e", 0.5, 0.5, 0], ["Mg", "1f", 0, 0.5, 0.5], ["Pu", "1g", 0.5, 0, 0.5], ["S", "2m", 0.2327, 0, 0.6953], ["S", "2n", 0.2642, 0.5, 0.3008]], "relaxed_in": "r²SCAN", "starting_structure": "a calculated one from the Alexandria database"}, "ground_state": {"method": "r²SCAN", "program": "dft", "energy_above_hull_meV_per_atom": 27, "band_gap_eV": 0.59, "band_gap_with_spin_orbit_eV": 0.52, "magnetic_order": "ferromagnetic", "kind_of_order_is_decided_in_this_method": false}, "notes_on_the_results": {"notes": ["Both edges belong to the majority spin.", "HSE06 with spin–orbit coupling isn't set up here for magnets. The change that the coupling makes in r²SCAN would leave a gap of 1.59 eV, but what it does to this partly filled shell there needn't hold in HSE06.", "The remaining notes are on the crystal's structure and ground state.", "The ground state's moments on plutonium are the spins alone, without the orbital moments that spin–orbit coupling brings. The real moments on plutonium, and their order, may be quite different, or they may vanish.", "The magnetic order is undecided, since the lowest states are too close to rank with confidence.", "A run with spin–orbit coupling can settle in several states, so it was started both afresh and from the saved density of a run without the coupling. The start from the density gives the values with the coupling, since it ended 15 meV per Pu atom below the fresh start, which had a gap of 0.74 eV. These starts can't rule out a still lower state. Each run that read the density was on the DFT code, and its time includes a repeat of the run that saved it."]}, "run_times": {"this_property": ["HSE06 single point with band energies, 2 runs (8 atoms, 45 k-points, bands at 10 k-points, spin-polarised): 2.5 to 4.0 min each on 16 vCPUs (Intel Xeon).", "PBEsol+U single point, 2 runs (8 atoms, 12 k-points, spin-polarised): 5 to 12 s each on 4 vCPUs (Intel Xeon).", "PBEsol+U search for the lowest filling of the orbitals (8 atoms, 12 k-points, spin-polarised, light settings): 20 s on 4 vCPUs (Intel Xeon).", "Together these used 1.8 vCPU-hours."]}}